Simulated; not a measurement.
{"formula": "BaSc2(SeO3)4", "space_group": "P-1", "property": "refractive index and optical absorption", "method": {"name": "r²SCAN by independent particles, moved to HSE06's gap, without excitons, local fields, phonons or spin–orbit coupling", "program": "dft", "known_error": "In our tests on 54 crystals with direct gaps over 1.2 eV, it missed the refractive index measured below the gap by 3% on average, while Abbe numbers were about a quarter too high, and absorption near the edge was often only half the measured."}, "notes": ["Local fields, which are strong in a molecule or a molecular ion, would lower the index most along its bonds, and can halve the birefringence.", "Coordinates of k are in the reciprocal axes of the conventional cell.", "The remaining notes are on the crystal's structure and ground state.", "The gap in r²SCAN is typically 20 to 30% too narrow, by our tests."], "values": {"refractive_index_at_long_wavelengths": 1.82, "electronic_permittivity": 3.33, "refractive_index_at_589_nm": 1.86, "refractive_index_at_589_nm_by_polarisation": {"at 21° from b": 1.78, "at 15° from c": 1.87, "at 7° from a": 1.91}, "birefringence_at_long_wavelengths": 0.119, "birefringence_at_589_nm": 0.129, "abbe_number": 38, "onset_of_direct_absorption_at_1_per_μm_eV": 5.69, "onset_above_band_gap_eV": 0.05, "onset_of_direct_absorption_at_10_per_μm_eV": 5.92, "direct_absorption_at_589_nm_per_μm": 0, "efficiency_of_an_ideal_solar_cell_0.5_μm_thick_by_direct_absorption_percent": 0.0}, "structure": {"cell": {"a": 5.376, "b": 7.077, "c": 7.972, "alpha": 85.61, "beta": 89.51, "gamma": 85.04}, "sites": [["Ba", "1a", 0, 0, 0], ["Sc", "1b", 0, 0, 0.5], ["Sc", "1e", 0.5, 0.5, 0], ["Se", "2i", 0.0061, 0.548, 0.7353], ["Se", "2i", 0.4771, 0.1991, 0.6866], ["O", "2i", 0.0241, 0.7116, 0.5719], ["O", "2i", 0.1602, 0.6424, 0.8937], ["O", "2i", 0.2459, 0.9364, 0.2999], ["O", "2i", 0.2745, 0.0301, 0.6781], ["O", "2i", 0.2974, 0.4142, 0.2093], ["O", "2i", 0.4374, 0.2412, 0.8946]], "relaxed_in": "r²SCAN", "starting_structure": "a calculated one from the Open Quantum Materials Database"}, "ground_state": {"method": "r²SCAN", "program": "dft", "energy_above_hull_meV_per_atom": 0, "magnetic_order": "none"}, "notes_on_the_results": {"notes": ["Every transition is moved up by 1.08 eV, which makes the least direct gap 5.65 eV, as in HSE06. That is also its band gap, to within 0.02 eV.", "The transition across r²SCAN's least direct gap, at the zone-boundary point k = (0.5, 0.5, 0), is weak: its Kane energy 2|p|²/m is 0.59 eV, as a mean over polarisations. The first transition at that point whose mean Kane energy is 1 eV or more lies 0.64 eV higher.", "Some polarisation reaches 1 per μm at 5.65 eV, and at 5.87 eV all of them do, a spread of 0.22 eV.", "Up to 13 eV, the mean ε₂, smoothed, has peaks of 4.1 at 7.7 eV and 3.2 at 11.7 eV.", "The onsets share the error of HSE06's gap. In our tests on crystals other than halides to which it gave 4 to 6 eV, HSE06 missed 14 measured band gaps by 0.4 eV on average, nearly always too narrow, and 28 edges of absorption by as much, either way."]}, "run_times": {"this_property": ["HSE06 single point with band energies (19 atoms, 24 k-points, bands at 5 k-points): 1.9 min on 16 vCPUs (AMD EPYC).", "r²SCAN single point with independent-particle optics, 2 runs (19 atoms, 60 k-points): 11 s (1 k-point for the optics, 54 empty bands) and 2.7 min (78 empty bands) on 16 vCPUs (AMD EPYC).", "Together these used 77 vCPU-minutes."]}}